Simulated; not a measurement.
{"formula": "Tl3La3US8", "space_group": "R-3m", "property": "relaxed structure and formation energy", "method": {"name": "r²SCAN+rVV10", "program": "dft", "known_error": "On compounds of Pa to Cm in our tests, with or without rVV10, it missed over 50 measured formation enthalpies by 0.07 to 0.08 eV per atom and 147 volumes by 2.2% on average. Its competing phases and elements may have used any of our builds. Put on one zero, their energies agreed within 0.13 meV per atom in nine of ten, but about one magnetic run in fifty ended in another state."}, "notes": ["A learned potential took the relaxation's first steps, and DFT finished it. No distortion of lower symmetry was looked for, except any that an order of spins or orbitals brings, so the crystal may be unstable against one.", "The values with spin–orbit coupling rest on a further run, with no atom moved and the spins started along c. All the others leave it out. With Pa to Cm we haven't tested the coupling's effect on the formation energy against measurement, and it can differ much between functionals and between programs.", "The hull is built from a list of measured and predicted phases of these elements, in the same method. Most of those were relaxed by a learned potential and then loosely by DFT, which in a few left the potential's cell as it was.", "In our tests the cohesive energies of Th to Cm missed by up to 1 eV per atom.", "Without spin–orbit coupling, which lowers free atoms of Tl, Pb, Bi and Po, the cohesive energy is too high.", "A label such as S1 counts that element's sites, in the structure's order.", "Our list of phases has no other structure of this formula, so none was compared.", "A partly filled 5f shell has several states in r²SCAN, and a calculation can end in one that is up to 0.1 eV per atom above the lowest, with another gap and another ranking of the magnetic orders.", "The moments on uranium are the spins alone, without the orbital moment, which opposes the spin and is usually as large or larger. The real moments on uranium, and their order, may be quite different, or they may vanish.", "Uranium has no stable isotope, so this crystal is radioactive.", "Its gap is called direct or indirect in the zone of the magnetic cell, which is twice as large as the crystal's primitive cell and folds its bands. r²SCAN puts the filled 5f levels of uranium too high and the empty ones too low, so the real gap may be much wider than r²SCAN's.", "With spin–orbit coupling a gap in r²SCAN+rVV10 is usually too narrow, so it needn't be nearer the real one than the gap without.", "r²SCAN+rVV10 can choose the wrong magnetic order, or give one to a crystal that really has none."], "caution": "Some of these results are doubtful; see the notes after them.", "values": {"formation_energy_eV_per_atom": -1.724, "energy_above_hull_meV_per_atom": 65, "cohesive_energy_eV_per_atom": 5.08, "band_gap_eV": 0.88, "gap_is_direct": false, "least_direct_gap_eV": 0.96, "density_g_per_cm3": 5.58, "volume_Å3_per_atom": 30.23, "magnetic_order": "antiferromagnetic", "kind_of_order_is_decided_in_this_method": true, "net_moment_μB_per_formula_unit": 0.0, "formation_energy_with_spin_orbit_eV_per_atom": -1.694, "band_gap_with_spin_orbit_eV": 0.77, "dimensions_of_bonding": 3, "is_polar": false, "nearest_neighbours_Å": {"U–S": 2.73, "La–S": 2.88, "Tl–S": 3.25}, "neighbours": {"Tl": "6 S at 3.25 Å [TlS₆ octahedron, angles 76 to 104°]", "La": "6 S (2 at 2.88 and 4 at 2.90 Å) [LaS₆ octahedron, angles 80 to 100°]", "U": "6 S at 2.73 Å [US₆ octahedron, angles 86 to 94°]", "S1": "3 La at 2.88 Å and 3 Tl at 3.25 Å", "S2": "1 U at 2.73 Å, 2 La at 2.90 Å and 2 Tl at 3.25 Å"}, "lowest_mixture_of_other_formulas": [{"formula": "Tl4US4", "space_group": "C2/m", "share_of_atoms": 0.45, "formation_energy_eV_per_atom": -0.938, "structure_is_from": "Alexandria"}, {"formula": "La2S3", "space_group": "Pnma", "share_of_atoms": 0.417, "formation_energy_eV_per_atom": -2.538, "structure_is_from": "the Materials Project"}, {"formula": "La2US5", "space_group": "Pnma", "share_of_atoms": 0.133, "formation_energy_eV_per_atom": -2.323, "structure_is_from": "the Materials Project"}], "energy_above_that_mixture_meV_per_atom": 65}, "structure": {"cell": {"a": 8.436, "c": 22.074}, "sites": [["Tl", "9d", 0.5, 0, 0.5], ["La", "9e", 0.5, 0, 0], ["U", "3a", 0, 0, 0], ["S", "6c", 0, 0, 0.2641], ["S", "18h", 0.1576, 0.8424, 0.0663]], "relaxed_in": "r²SCAN+rVV10", "before_relaxation": {"source": "a calculated one from the Alexandria database", "space_group": "R-3m", "cell": {"a": 8.459, "c": 22.453}, "sites": [["Tl", "9d", 0.5, 0, 0.5], ["La", "9e", 0.5, 0, 0], ["U", "3a", 0, 0, 0], ["S", "6c", 0, 0, 0.2653], ["S", "18h", 0.1565, 0.8435, 0.0646]]}}, "notes_on_the_results": {"notes": ["Through its 6 S, Tl shares edges with 4 Tl, 4 La and 2 U, and corners with 6 La. Through its 6 S, La shares edges with 4 Tl, 4 La and 2 U, and corners with 6 Tl. Through its 6 S, U shares edges with 6 Tl and 6 La.", "The formation energy is relative to hcp Tl, double hcp La, α-U and orthorhombic S₈.", "A distortion to a lower symmetry strains the crystal by up to 0.2%, which is averaged out in the structure that is given.", "Spin–orbit coupling changes the gap by at most a third, and on average narrows the direct gaps by under a third of the least one, so the bands are taken not to be inverted by it. Its band edges weren't searched for again with spin–orbit coupling, so its gap with that may be too wide."]}, "run_times": {"relaxation_and_ground_state": ["The learned potential PET-OMat, first guess at the structure, which DFT may not use (15 atoms): 6 s on 4 vCPUs (AMD EPYC).", "r²SCAN+rVV10 single point, 2 runs (15 atoms, spin-polarised): 1.8 min (3×3×3 k-mesh, light settings) and 2.4 min (25 k-points) on 4 vCPUs (Intel Xeon).", "r²SCAN+rVV10 single point, 6 runs (spin-polarised): from 34 s (15 atoms, 108 k-points, light settings) to 9.7 min (30 atoms, 64 k-points) on 16 vCPUs (Intel Xeon), summing to 13 min.", "r²SCAN+rVV10 relaxation, 5 runs (spin-polarised): from 79 s (15 atoms, 6×6×6 k-mesh, 2 steps) to 13 min (30 atoms, 24 k-points, 7 steps) on 16 vCPUs (Intel Xeon), summing to 33 min.", "r²SCAN+rVV10 relaxation, 3 runs (30 atoms, spin-polarised): from 9.5 min (64 k-points, 2 steps) to 21 min (24 k-points, 7 steps) on 32 vCPUs (Intel Xeon), summing to 46 min.", "r²SCAN+rVV10 single point (15 atoms, 108 k-points, light settings): 33 s on 4 vCPUs (Intel Xeon).", "r²SCAN+rVV10 single point, 13 runs (spin-polarised): from 12 s (15 atoms, 3×3×3 k-mesh, light settings) to 1.9 min (30 atoms, 60 k-points) on 16 vCPUs (Intel Xeon), summing to 8.0 min.", "r²SCAN+rVV10 relaxation, with its SCF unconverged (30 atoms, 24 k-points, spin-polarised): 6.8 min on 16 vCPUs (Intel Xeon).", "r²SCAN+rVV10 single point with band energies, 3 runs (30 atoms, spin-polarised): from 72 s (18 k-points, bands at 12 k-points) to 6.9 min (60 k-points, bands at 108 k-points) on 16 vCPUs (Intel Xeon), summing to 11 min.", "r²SCAN+rVV10+SOC single point with band energies (30 atoms, 18 k-points, bands at 12 k-points): 4.3 min on 16 vCPUs (Intel Xeon).", "Together these used 45 vCPU-hours."]}}